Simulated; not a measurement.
{"formula": "Sr2Cu2NpS5", "space_group": "C2/m", "property": "orbital make-up of the electronic states", "method": {"name": "r²SCAN, with Löwdin's projections of the states", "program": "our DFT code", "known_error": "In our tests on 61 crystals, our DFT code and VASP agreed within 0.05 eV on a centre and 1 point on a share nine times in ten, but another choice of orbitals often changes a share by 10 to 60% of itself, and typically moves a centre by 0.1 eV, or by 0.3 for an early metal's d and 0.7 for a metal's p."}, "notes": ["Our DFT code projects the states on free atoms' orbitals, made orthogonal by Löwdin's method, and our own script averages over energy, so counts and shares are approximate.", "A shell's centre is the mean energy of the middle 80% of its filled states, over all its element's atoms, and its marks are the means around their 10% and 90% points. Its count includes its share of the bonds, so a formally empty shell has one too.", "Energies are from the valence-band top, and states are counted down to −12 eV, or −17 for Np 6d and S 3p. A shell may have gaps between its marks, so its centre is a mean and needn't be a level. Weight in a distant band can pull a mark far out, and the centre too.", "In reality the 5f states of Np are much changed by spin–orbit coupling and by correlation, which are left out, so their figures are only a rough guide.", "The shares of the highest filled and the lowest empty state are means over any states that are degenerate with them. Those within 0.3 eV can differ, since a flatter band nearby can outweigh that state.", "The rest of the states lies in shells that aren't named, such as most elements' outer s, or in no orbital, as between the atoms. Most metals' empty p shells aren't projected on, so their neighbours' counts and shares take in part of that weight.", "The empty d shell of Sr is projected on for the shares, and not for the counts.", "The d shells of Sr and Np are wide enough to take in part of the neighbours' states, so their weight in the filled states can be too high.", "The remaining notes are on the crystal's structure and ground state.", "A partly filled 5f shell has several states in r²SCAN, and a calculation can end in one that is up to 0.1 eV per atom above the lowest, with another gap and another ranking of the magnetic orders.", "The ground state's moments on neptunium are the spins alone, without the orbital moments that spin–orbit coupling brings. The real moments on neptunium, and their order, may be quite different, or they may vanish.", "r²SCAN puts the filled 5f levels of neptunium too high and the empty ones too low, so the real gap may be much wider than r²SCAN's.", "r²SCAN can choose the wrong magnetic order, or give one to a crystal that really has none."], "caution": "The crystal's structure or ground state is in some doubt; see the notes after the results.", "values": {"filled_shells": {"Cu 3d": {"electrons_per_atom": 9.7, "centre_eV": -2.05, "lower_mark_eV": -3.8, "upper_mark_eV": -0.7}, "Np 6d": {"electrons_per_atom": 2.4, "centre_eV": null, "lower_mark_eV": null, "upper_mark_eV": -1.5}, "Np 5f": {"electrons_per_atom": 4.0, "centre_eV": -1.04, "lower_mark_eV": -2.6, "upper_mark_eV": -0.5}, "S 3p": {"electrons_per_atom": 4.9, "centre_eV": -3.09, "lower_mark_eV": -4.7, "upper_mark_eV": -0.9}}, "shares_within_0.3_eV_of_the_valence_band_top_percent": {"S 3p": 44, "Cu 3d": 40, "Np 5f": 9, "Sr 4d": 3, "Np 6d": 2, "the rest": 3}, "shares_within_0.3_eV_of_the_conduction_band_bottom_percent": {"Np 5f": 76, "S 3p": 12, "Cu 3d": 4, "Np 6d": 3, "Sr 4d": 2, "the rest": 3}, "shares_of_the_highest_filled_state_percent": {"S 3p": 49, "Cu 3d": 38, "Np 5f": 10, "Sr 4d": 2, "the rest": 1}, "shares_of_the_lowest_empty_state_percent": {"Np 5f": 81, "S 3p": 10, "Sr 4d": 3, "Cu 3d": 2, "the rest": 3}}, "structure": {"cell": {"a": 13.056, "b": 3.983, "c": 9.298, "beta": 116.16}, "sites": [["Sr", "4i", 0.172, 0, 0.6991], ["Cu", "4i", 0.4406, 0, 0.6993], ["Np", "2a", 0, 0, 0], ["S", "2d", 0, 0.5, 0.5], ["S", "4i", 0.1549, 0, 0.3072], ["S", "4i", 0.3848, 0, 0.0707]], "relaxed_in": "r²SCAN", "starting_structure": "a calculated one, made by putting other elements into a structure from the Materials Project or the Crystallography Open Database and relaxing it with the learned potential PET-OMat"}, "ground_state": {"method": "r²SCAN", "program": "our DFT code", "energy_above_hull_meV_per_atom": 0, "magnetic_order": "antiferromagnetic", "kind_of_order_is_decided_in_this_method": false}, "notes_on_the_results": {"notes": ["Part of Np 6d lies far down, among the s bands, which pull its lower mark down to −13.0 eV, and can pull its centre too, which comes out at −4.93 eV, so neither is given as a value.", "The remaining notes are on the crystal's structure and ground state.", "The magnetic order is undecided, since the lowest states are too close to rank with confidence.", "The gap depends on the order: in r²SCAN and on the same k-points, another state, with a net moment of 3.0 μB per formula unit, has a gap that is 0.08 eV narrower."]}, "run_times": {"this_property": ["Our DFT code, r²SCAN single point with density of states, 2 runs (20 atoms, 192 k-points, 980-point k-mesh for the density of states, spin-polarised): 1.8 to 4.7 min each on 16 vCPUs.", "Of these, the runs added for the analysis of the shells (methods run: r²SCAN) used 29 vCPU-minutes.", "Of these, the runs added for the analysis of the band edges (methods run: r²SCAN) used 75 vCPU-minutes.", "A calculation may also rest on runs that weren't added for it."]}}